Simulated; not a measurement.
{"formula": "Hf3GeO8", "space_group": "I-42m", "property": "point defect", "of": {"defect": "Hf vacancy", "site": ["Hf", "2a", 0, 0, 0]}, "method": {"name": "r²SCAN supercell at one k-point, searched from several starting structures in PBEsol, relaxed in VASP, given its energies by single points in our DFT code, corrected for its size, and set against HSE06's band edges", "program": "VASP 6.6.1 for the supercells' structures, with our DFT code for their energies, our DFT code for the band edges and the permittivity, and pydefect 0.10.1 for the correction", "known_error": "This sort of defect wasn't checked systematically, but donors' levels deeper than 0.1 eV were 0.4 eV from measured ones on average, and anion vacancies' 0.6 eV, and localised holes were up to 0.8 eV too deep; formation energies were 0.5 eV off for Schottky and Frenkel pairs, nearly all in halides, and a like calculation of neutral oxygen vacancies was 0.8 eV off. All those tests but the oxygen vacancies' had VASP's energies for the supercells, and not our DFT code's. The cells weren't relaxed again in our DFT code, which would usually change the energies only slightly. A capture's relaxation and emission peak are more sensitive to that."}, "notes": ["At a charge of −2 or above, the vacancy's holes can bond the anions around it in many ways. So further starting structures brought those anions together, or moved one towards the empty site. The most promising new structures, if any, were also relaxed in r²SCAN, and count where it finds them clearly lower. A still lower one isn't ruled out.", "The remaining notes are on the crystal's structure and ground state.", "The gap in r²SCAN is typically 20 to 30% too narrow, by our tests."], "caution": "Some of these results are doubtful; see the notes after them.", "structure": {"cell": {"a": 4.984, "c": 10.442}, "sites": [["Hf", "2a", 0, 0, 0], ["Hf", "4d", 0, 0.5, 0.25], ["Ge", "2b", 0, 0, 0.5], ["O", "8i", 0.1966, 0.1966, 0.1599], ["O", "8i", 0.2148, 0.2148, 0.4113]], "relaxed_in": "r²SCAN", "starting_structure": "a calculated one from the Materials Project"}, "values": {"host_band_gap_eV": 6.38, "stable_charges": null, "transition_levels": [{"charges": "+2/-3", "above_valence_band_eV": null, "below_conduction_band_eV": null}, {"charges": "-3/-4", "above_valence_band_eV": null, "below_conduction_band_eV": null}], "formation_energy_with_fermi_level_at_valence_band_top_eV": {"+2": 5.08, "0": null, "-1": 10.13, "-2": 11.43, "-3": 12.39, "-4": 13.91}, "formation_energy_with_fermi_level_in_mid_gap_eV": 1.15, "growth_for_these_energies": {"favours_the_defect": "most", "chemical_potentials_from_elements_at_0_K_eV": {"Hf": -9.21}, "in_equilibrium_with": ["the phases into which the crystal would decompose, in its place", "O₂ gas at 1000 K and 1 bar", "solid HfO₂ from the Materials Project"]}, "opposite_growth": {"chemical_potentials_from_elements_at_0_K_eV": {"Hf": -5.84}, "in_equilibrium_with": ["the phases into which the crystal would decompose, in its place", "elemental Ge", "solid HfO₂ from the Materials Project", "solid HfGeO₄ from the Materials Project"], "adds_to_formation_energy_eV": 3.36}, "unpaired_electrons": {"+2": 0, "-3": 1, "-4": 0}, "capture_of_a_carrier": {"charge_before": -3, "captures": "electron", "zero_phonon_line_eV": 4.86, "relaxation_energy_eV": 1.51, "mean_phonon_energy_meV": 51, "huang_rhys_factor": 29.7, "classical_barrier_to_nonradiative_capture_eV": 1.86, "emission_peak_if_radiative_eV": 3.35, "emission_width_at_300_K_eV": 0.75}}, "ground_state": {"method": "r²SCAN", "program": "our DFT code", "energy_above_hull_meV_per_atom": 12, "magnetic_order": "none"}, "notes_on_the_results": {"notes": ["Charges from +4 to −4 were calculated, in a supercell of 60 atoms whose images lie 9.5 Å apart. There, at one mean-value k-point, away from Γ, VASP relaxed 54 defect structures with PBEsol, and then, with r²SCAN, the best at each charge that the defect held. A relaxation stops, often at its first step in the second functional, once it is predicted to gain under 4 meV more in the first or 8 meV in the second, and that gain is counted. One that runs out of steps may have up to 50 meV left. The size correction (after Kumagai and Oba) uses a static permittivity of 15 to 26 by axis. Of two sites it is on the one that is lowest at a charge of −4, by 0.24 eV in PBEsol. Its other charges were started only there, and on another site its levels may differ.", "Aligned by the mean electrostatic potential, HSE06's valence-band top lies 0.73 eV below r²SCAN's, and its conduction-band bottom 0.47 eV above r²SCAN's, whose gap is 5.18 eV with the supercell's settings. These values leave out spin–orbit coupling, which narrows the ground state's gap by 0.04 eV. Unless it is said below, a deep level stays put while those edges move, so its depth changes by that edge's shift.", "The formation energies and levels are from single points in our DFT code with r²SCAN, at the same k-point, on the structures that VASP relaxed: the perfect cell's and the defect's at charges of +4, +3, +2, +1, 0, −1, −2, −3 and −4, and also as the trapped hole distorts it. The elements' energies are our DFT code's too, as the chemical potentials are. The structures, the spins, the orbitals that decide which states count and the relaxation that follows a capture are VASP's. So are r²SCAN's own gap and band edges above, and the energy by which the perfect crystal traps a carrier, which therefore compares only roughly with the energies here.", "The level (+2/−3) is where those two charges cross, but the charge +1 may be stable between them, since its electron might trap itself in so polar a crystal, and no distortion that would trap it was calculated. At the level (−3/−4) the hole is localised on a single O (one with 1 Ge and 2 Hf neighbours). Its energy is taken from the orbital that it empties, in the distorted cell with that orbital filled, since r²SCAN would spread it out, and moves with the valence-band top from r²SCAN to HSE06.", "At a charge of −4, its 8 nearest O (at first 2.17 to 2.21 Å away) move about 0.25 Å outwards. At a charge of +2, one O atom nearby moves 1.6 Å towards the site, and then has 2 O at 1.45 Å, while one other O atom moves 1.2 Å away from the site, and 5 atoms have between them formed 3 O–O bonds of 1.44 to 1.49 Å. At a charge of +4, one O atom nearby moves 1.8 Å, and then has 2 O at 1.39 to 1.60 Å, while 2 other O atoms move 0.9 to 1.2 Å, and 6 atoms have between them formed 3 O–O bonds of 1.39 to 1.49 Å. At a charge of −3 the defect has the localised hole. 75% of its orbital is on one O, with 7% on another O nearby. The first O's bond to Ge, of 1.77 Å, lengthens by 0.07 Å, and its 2 bonds to Hf, of 2.25 Å, lengthen by between 0.17 and 0.21 Å.", "At a charge of 0 it or the atoms near it can rearrange, but the best such structure that was found didn't come out stable: one O atom nearby moves 1.6 Å towards the site, and then has 2 O at 1.44 Å.", "These energies put the crystal 12 meV per atom above its competing phases of other formulas, which is within the functional's error, so it is taken as level with them, which narrows the chemical potentials' range or fixes them.", "At a charge of −3 the defect can capture an electron from the conduction-band bottom, which frees 4.86 eV. The atoms then move, by 3.5 amu^½ Å in mass-weighted distance, and give 1.51 eV to phonons, so the emission peaks at 3.35 eV. Of that relaxation, 0.58 eV is the correction for the cell's size, mostly for the ions' polarisation beyond it. The motion and its forces are only those within the cell. By the forces that set off that motion, the phonons' mean energy is 51 meV, and so the Huang–Rhys factor is 30. That makes the band 0.65 eV wide at half its height in the cold, and 0.75 eV at 300 K. The two states' parabolas cross 1.9 eV up, which is the classical barrier to capture without light. Any error in HSE06's gap passes into these energies. Stiff modes rule the phonons' mean energy, so the Huang–Rhys factor is a lower bound. The electron is taken from its band's edge, though by this method it first traps itself in this crystal, by 0.90 eV, which would lower the zero-phonon line by as much. In our tests in GaN, this method's emission peaks were 0.15 to 0.9 eV too low.", "These further numbers aren't settled. States at a charge of +3 and +1 aren't counted, since this method can't put a further, loosely held hole on the same footing as the trapped first one. If they are counted, then by r²SCAN's own states, at +4, +3, +2, +1, 0, −1, −2, −3 and −4, without the trapped one, (+4/+3) lies 0.37 eV above the valence-band top, (+3/+2) lies 0.63 eV above the valence-band top, (+2/−4) lies 1.47 eV above the valence-band top and the metastable (+2/+1) lies 1.52 eV above the valence-band top.", "At a charge of +4, but for the move of the valence-band top to HSE06's, holes are bound hardly more deeply than in the perfect crystal, if at all, and may lie on the host. So that charge isn't counted. A separate search, for the crystal's doping limits or its neutral vacancies, which our DFT code relaxed from a learned potential's guesses, found this defect lower at a charge of 0 and −5 (for a charged state, that is VASP's energy plus the two codes' difference in this study), though perhaps on another site. So a stable charge or a level may be missing or wrong here. By this method a hole also traps itself in the perfect crystal, by 0.49 eV, so no more than the rest of its depth binds it to the defect. Whether a charge more positive than +2 is stable isn't known, since that turns on an energy that this method can't give.", "These numbers aren't settled, and are only for information. With the Fermi level at the valence-band top, the formation energy came out at 4.09 eV at a charge of +4. Counted from the valence-band top, the runs put the level (+4/+2) at 0.50 eV.", "O₂ is taken as no richer than at 1000 K and 1 bar, and all else is at 0 K. With the Fermi level near enough to the conduction-band bottom its energy is below zero, so it would form until it had pushed the Fermi level back.", "The size correction reaches 2.3 eV, so the energy at a charge of −4 is less sure. Only the nearest neighbours are listed, so longer bonds may be left out. HSE06 often makes so wide a gap too narrow, by a few tenths of an eV or, in the widest, by over 2 eV, so levels may lie further from one edge or both than is given, and one just inside the true gap may be missed. The edges' error also passes into the formation energies of charged states, and of those with a shallow or localised carrier.", "At some charges this defect may have a lower structure than the one that is described here, on this site or another. So the values that this is likeliest to change aren't given, and the others are for the structures that were found."]}, "run_times": {"this_property": ["Our DFT code, HSE06 single point with band energies (12 atoms, 75 k-points, bands at 6 k-points): 70 s on 16 vCPUs (AMD EPYC).", "Our DFT code, r²SCAN single point with band energies, 2 runs (12 atoms, 147 k-points): 12 s (bands at 4 k-points) and 15 s (bands at 15 k-points) on 4 vCPUs (Intel Xeon).", "Our DFT code, r²SCAN DFPT Γ-point phonons, permittivity and Born charges with their ground state (12 atoms, 75 k-points, further k-points of its own for the field's response): 65 s on 4 vCPUs (Intel Xeon 6975P-C).", "pydefect, finite-size charge corrections, 57 runs: 2 to 4 s each on 4 vCPUs, summing to 2.4 min.", "Our DFT code, r²SCAN single point, 11 runs (1 k-point): from 17 s (59 atoms, charged cell) to 40 s (59 atoms, spin-polarised, charged cell) on 4 vCPUs (Intel Xeon), summing to 4.7 min.", "Its runs, timed or not, include those on the perfect crystal, and any on an element, but not those behind its hull of competing phases."]}}